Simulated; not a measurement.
{"formula": "Ba6BiB3S12", "space_group": "P2_1/c", "property": "relaxed structure and ground state", "method": {"name": "PBEsol", "program": "dft", "in_general": "The crystal is relaxed with density functional theory in a plane-wave PAW code, using PBEsol, a GGA functional, with spin. DFT starts from a learned potential's guess (PET-MAD or PET-OMat) where that lies near the starting structure, and from the starting structure too where the guess goes far. A few collinear magnetic orders are tried wherever a moment survives, and the relaxation keeps the starting symmetry unless such an order lowers it. All this is at 0 K, for perfectly ordered crystals, without zero-point energy, spin–orbit coupling, a Hubbard U or long-range dispersion forces.", "caveats": ["Spin–orbit coupling, which is left out, may narrow this gap. In our tests on 266 insulators with bismuth, pooled over methods from PBE and r²SCAN to hybrids and G₀W₀, it took 0.45 eV off the gap in the median, and up to 1.7."]}, "values": {"volume_Å3_per_atom": 24.57, "density_g_per_cm3": 4.46, "formation_energy_eV_per_atom": -1.455, "band_gap_eV": 2.38, "least_direct_gap_eV": 2.38, "magnetic_order": "none"}, "structure": {"cell": {"a": 12.767, "b": 20.934, "c": 8.254, "beta": 101.49}, "sites": [["Ba", "4e", 0.0123, 0.1586, 0.3685], ["Ba", "4e", 0.1087, 0.6323, 0.6634], ["Ba", "4e", 0.2646, 0.0823, 0.0662], ["Ba", "4e", 0.27, 0.0129, 0.5551], ["Ba", "4e", 0.3673, 0.6382, 0.41], ["Ba", "4e", 0.4835, 0.6666, 0.9757], ["Bi", "4e", 0.2619, 0.2429, 0.7401], ["B", "4e", 0.0578, 0.0061, 0.7706], ["B", "4e", 0.2342, 0.7196, 0.0334], ["B", "4e", 0.471, 0.5326, 0.7351], ["S", "4e", 0.0793, 0.019, 0.2425], ["S", "4e", 0.0948, 0.086, 0.7119], ["S", "4e", 0.1128, 0.2048, 0.0201], ["S", "4e", 0.127, 0.7396, 0.399], ["S", "4e", 0.167, 0.5478, 0.353], ["S", "4e", 0.2294, 0.6331, 0.0378], ["S", "4e", 0.264, 0.1537, 0.4253], ["S", "4e", 0.3351, 0.5577, 0.7359], ["S", "4e", 0.3442, 0.7399, 0.667], ["S", "4e", 0.4111, 0.2056, 0.1113], ["S", "4e", 0.4343, 0.091, 0.8139], ["S", "4e", 0.4941, 0.5495, 0.2094]], "relaxed_in": "PBEsol", "starting_structure": "a measured one from the Crystallography Open Database", "before_relaxation": {"space_group": "P2_1/c", "cell": {"a": 12.946, "b": 21.17, "c": 8.421, "beta": 101.69}, "sites": [["Ba", "4e", 0.0121, 0.1581, 0.3697], ["Ba", "4e", 0.1096, 0.6322, 0.659], ["Ba", "4e", 0.2637, 0.0824, 0.0614], ["Ba", "4e", 0.2684, 0.012, 0.5496], ["Ba", "4e", 0.369, 0.6377, 0.4052], ["Ba", "4e", 0.4862, 0.6665, 0.9697], ["Bi", "4e", 0.26, 0.247, 0.738], ["B", "4e", 0.057, 0.0057, 0.7698], ["B", "4e", 0.2371, 0.7207, 0.0279], ["B", "4e", 0.472, 0.5306, 0.7349], ["S", "4e", 0.0785, 0.0187, 0.2383], ["S", "4e", 0.0923, 0.0848, 0.7096], ["S", "4e", 0.1096, 0.2049, 0.0266], ["S", "4e", 0.135, 0.7372, 0.3934], ["S", "4e", 0.1645, 0.5486, 0.3459], ["S", "4e", 0.2303, 0.6353, 0.0316], ["S", "4e", 0.2629, 0.1525, 0.4189], ["S", "4e", 0.3371, 0.5563, 0.7297], ["S", "4e", 0.3468, 0.74, 0.659], ["S", "4e", 0.4086, 0.206, 0.1158], ["S", "4e", 0.4334, 0.0874, 0.8146], ["S", "4e", 0.4934, 0.5497, 0.2036]]}}, "measured": ["The calculation began from the structure of COD 4342933 (Li et al., Inorganic Chemistry, 2015, doi:10.1021/acs.inorgchem.5b00189)."], "notes_on_the_results": {"notes": ["Relaxed Ba₆BiB₃S₁₂: space group P2_1/c, 88 atoms in the primitive cell, 24.57 Å³ per atom, 4.46 g/cm³", "Neighbours: Ba1 has 9 S at 3.06 to 3.57 Å. Ba2 has 9 S (8 at 3.13 to 3.32 and 1 at 3.75 Å) [1 more S at 4.41 Å]. Ba3 and Ba6 have 9 S at 3.11 to 3.50 Å. Ba4 has 8 S at 3.10 to 3.27 Å. Ba5 has 9 S (8 at 3.06 to 3.27 and 1 at 3.72 Å). Bi has 6 S (3 at 2.59 to 2.65 and 3 at 3.21 to 3.37 Å) [BiS₃ trigonal pyramid; 2 more S at 3.85 to 3.90 Å]. B1, B2 and B3 have 3 S at 1.80 to 1.83 Å. S1, S2, S11 and S12 have 1 B at 1.81 to 1.83 Å and 4 Ba at 3.11 to 3.34 Å. S3, S7 and S10 have 2 Bi (1 at 2.59 to 2.65 and 1 at 3.21 to 3.37 Å) and 4 Ba at 3.13 to 3.51 Å. S4, S5, S6 and S8 have 1 B at 1.80 to 1.82 Å and 5 Ba at 3.06 to 3.72 Å. S9 has 1 B at 1.82 Å and 5 Ba (4 at 3.06 to 3.26 and 1 at 3.75 Å). The shortest Ba–B distance is 3.42 Å and Ba–Bi 3.93 Å.", "DFT ends in this structure both from the starting structure and from a learned potential's guess.", "Formation energy: −1.455 eV per atom, from bcc Ba (space group Im-3m), rhombohedral Bi (space group R-3m), α-rhombohedral B (space group R-3m) and orthorhombic S₈ (space group Fddd).", "Magnetism: no moments survive from a start with parallel spins.", "Band gap (PBEsol): 2.38 eV, direct, at a point near k = (0.1, 0.03, −0.16). Spin–orbit coupling, which is left out, may narrow this gap. In our tests on 266 insulators with bismuth, pooled over methods from PBE and r²SCAN to hybrids and G₀W₀, it took 0.45 eV off the gap in the median, and up to 1.7. Here k is in the reciprocal axes of the conventional cell."]}, "run_times": {"this_calculation": ["The learned potential PET-MAD, first guess at the structure, which DFT may not use (88 atoms): 37 s on 4 vCPUs (AMD EPYC).", "PBEsol single point, 3 runs (88 atoms): from 29 s to 55 s (both of those: 6 k-points, spin-polarised) on 16 vCPUs, summing to 2.0 min.", "PBEsol relaxation, 2 runs (88 atoms): 99 s (4 k-points, 6 steps) and 2.9 min (6 k-points, 9 steps) on 16 vCPUs (AMD EPYC).", "PBEsol single point with band energies, 3 runs (88 atoms, 6 k-points): from 65 s (bands at 34 k-points) to 1.7 min (bands at 47 k-points) on 16 vCPUs (AMD EPYC), summing to 4.0 min.", "Together these used 2.8 vCPU-hours."]}}